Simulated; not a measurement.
{"formula": "SrO", "space_group": "Fm-3m", "property": "point defect", "of": {"defect": "La on Sr's site"}, "method": {"name": "HSE06 supercell at one k-point, with the atoms held where r²SCAN left them after a search in PBEsol, and corrected for its size", "program": "VASP 6.6.1, with our DFT code for the band gap and the permittivities, and pydefect 0.10.1 for the correction", "known_error": "Twenty donors' levels were 0.13 eV from measured ones on average, but the eight deeper than 0.1 eV were 0.3 off and the worst 1.2."}, "notes": ["Charges from +1 to −1 were calculated, in a supercell of 54 atoms whose images lie 10.9 Å apart. There, at one mean-value k-point, away from Γ, VASP relaxed seven defect structures with PBEsol, and then, with r²SCAN, the best at each charge that the defect held. A relaxation stops, often at its first step in the second functional, once it is predicted to gain under 4 meV more in the first or 8 meV in the second, and that gain is counted. One that runs out of steps may have up to 50 meV left. The size correction (after Kumagai and Oba) uses a static permittivity of 17.0.", "Where La has a partly filled d or f shell, its levels are less sure, since its structures and spins are r²SCAN's, and a hybrid too can misplace such a shell.", "A DX centre isn't ruled out, since the search has missed that deep state of charge −1 in other such donors. Only the nearest neighbours are listed, so longer bonds may be left out.", "The remaining notes are on the crystal's structure and ground state.", "The gap in r²SCAN is typically 20 to 30% too narrow, by our tests."], "caution": "Some of these results are doubtful; see the notes after them.", "structure": {"cell": {"a": 5.16}, "sites": [["Sr", "4a", 0, 0, 0], ["O", "4b", 0.5, 0.5, 0.5]], "relaxed_in": "r²SCAN", "starting_structure": "a measured one from the Crystallography Open Database"}, "values": {"host_band_gap_eV": 4.8, "stable_charges": [1, 0], "transition_levels": [{"charges": "+1/0", "above_valence_band_eV": 4.77, "below_conduction_band_eV": 0.02, "kind": "shallow donor"}]}, "ground_state": {"method": "r²SCAN", "program": "our DFT code", "energy_above_hull_meV_per_atom": 0, "magnetic_order": "none"}, "notes_on_the_results": {"notes": ["VASP then ran HSE06 on two of the defect's structures and on the perfect cell, with the atoms held. Those are the states that were stable in r²SCAN or might become so, and the hybrid hasn't tested any other charge. The valence-band top is the perfect cell's highest level, moved by r²SCAN's step from its k-point to the true top, and the gap of 4.8 eV is HSE06's by our DFT code.", "As the Fermi level rises through the gap, the defect's charge goes from +1 to 0. (+1/0) is shallow: no deeper state of its electron was found, and a hydrogen-like model with a calculated band mass of 0.51 free-electron masses binds it by roughly 0.024 eV. No negative state was found to be stable in the gap.", "Counting from the valence-band top, the study from r²SCAN's energies, in the same gap, has (+1/0) shallow, about 0.024 eV from the conduction-band bottom by a hydrogen-like model.", "At a charge of +1, it has 6 O at 2.47 Å, where Sr had 6 O at 2.58 Å.", "In HSE06 some of the charge is in a band at a charge of 0, so that state is left out.", "These further numbers aren't settled. A state at a charge of 0 isn't counted, since some of the charge is in a band. If it is counted, then by HSE06's own states, at +1 and 0, (+1/0) lies 0.02 eV inside the conduction band. The energy of so spread an electron depends on the cell. At its one k-point, the perfect crystal's lowest empty level lies 0.40 eV above the conduction-band bottom, and the electron gains up to 0.14 eV by exchange with itself.", "A shallow level's depth isn't the hybrid's own, since the model takes its mass and permittivity from the study in r²SCAN. HSE06 often makes so wide a gap too narrow, by a few tenths of an eV or, in the widest, by over 2 eV, so levels may lie further from one edge or both than is given, and one just inside the true gap may be missed.", "The remaining notes are on the crystal's structure and ground state.", "Learned potentials relaxed some other structures of this formula and put them higher, and DFT didn't calculate them, so one may still be lower."]}, "run_times": {"this_property": ["Our DFT code, r²SCAN single point (2 atoms, 7×7×7 k-mesh): 2 s on 4 vCPUs (AMD EPYC).", "Our DFT code, HSE06 single point with band energies (2 atoms, 5×5×5 k-mesh, bands at 2 k-points): 4 s on 16 vCPUs (AMD EPYC).", "Our DFT code, r²SCAN single point with band energies (2 atoms, 8×8×8 k-mesh, bands at 4 k-points): 2 s on 4 vCPUs (AMD EPYC).", "Our DFT code, r²SCAN DFPT Γ-point phonons, permittivity and Born charges with their ground state (2 atoms, 7×7×7 k-mesh, 7×7×7 k-mesh for the density and further k-points of its own for the field's response): 7 s on 4 vCPUs (AMD EPYC).", "pydefect, finite-size charge corrections, 7 runs: 2 s each on 4 vCPUs, summing to 14 s.", "Its runs, timed or not, include those on the perfect crystal, and the semilocal search for the defect's structures."]}}